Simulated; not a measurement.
{"formula": "EuPd2Sb2", "space_group": "P4/nmm", "property": "Mössbauer parameters", "of": {"nucleus": "151Eu"}, "method": {"name": "r²SCAN", "program": "dft", "known_error": "In our tests its isomer shifts missed 26 measured ones by 1.3 mm/s on average, of a range of 14."}, "notes": ["The parameters are for atoms at rest. Velocities are for the γ ray of 21.54 keV. The coupling is eQVzz, for the ground level's tabulated quadrupole moment Q of +903 mb (Stone, IAEA, INDC(NDS)-0833, 2021).", "The isomer shift is against EuF₃, from the density at the nucleus by a straight line that is fitted to the measured shifts of 26 sites. It spreads the shifts of Eu(II) about half as widely again as they are measured. For Eu(III) it has held only in oxides and a fluoride. Beside Cl and Br, r²SCAN left that ion partly divalent, and its shift 4 mm/s too low. We haven't compared this nucleus's calculated couplings with measured ones.", "Spin–orbit coupling is left out, which can move the gradients at and beside Eu and Sb. In our tests it moved some heavy elements' by next to nothing, and Bi's in Bi₂Se₃ by over half.", "The gradients are those of the magnetic state, whose order, uneven filling of the orbitals or slight distortion can give a site a gradient or an asymmetry that the structure's symmetry forbids.", "In a metal, Eu that is really trivalent or of intermediate valence can come out too nearly divalent, with a shift that is several mm/s too low.", "The remaining notes are on the crystal's structure and ground state.", "r²SCAN can make the volume of a compound of divalent Eu 5% too small.", "r²SCAN puts europium's filled 4f states too high, which often closes a gap.", "r²SCAN can choose the wrong magnetic order in a metal."], "caution": "Some of these results are doubtful; see the notes after them.", "structure": {"origin_choice": 2, "cell": {"a": 4.627, "c": 10.717}, "sites": [["Eu", "2c", 0.25, 0.25, 0.2408], ["Pd", "2a", 0.75, 0.25, 0], ["Pd", "2c", 0.25, 0.25, 0.6288], ["Sb", "2b", 0.75, 0.25, 0.5], ["Sb", "2c", 0.25, 0.25, 0.872]], "relaxed_in": "r²SCAN", "starting_structure": "a calculated one from the Materials Project"}, "values": {"sites": {"Eu": {"isomer_shift_mm_per_s": -11.5, "quadrupole_coupling_mm_per_s": 3.12, "Vzz_1e21_V_per_m2": 2.48, "asymmetry": 0.09, "Vzz_axis": "along c"}}}, "ground_state": {"method": "r²SCAN", "program": "dft", "energy_above_hull_meV_per_atom": 0, "magnetic_order": "antiferromagnetic"}, "notes_on_the_results": {"notes": ["At Eu, a coarser mesh of k-points changes the quadrupole coupling by 0.17 mm/s.", "No hyperfine field is given, since in our tests at Eu and Gd its contact part was 3 to 8 times the whole measured field.", "The remaining notes are on the crystal's structure and ground state.", "Learned potentials relaxed some other structures of this formula and put them higher, and DFT didn't calculate them, so one may still be lower.", "Spin–orbit coupling takes the ground state's density of states at the Fermi level from 0.54 to 0.77 per eV per atom. So large a change may come from a sharp peak, and is then unreliable."]}, "run_times": {"this_property": ["r²SCAN single point with electric field gradients, 2 runs (20 atoms, spin-polarised): 44 s (192 k-points) and 62 s (392 k-points) on 16 vCPUs (AMD EPYC)."]}}